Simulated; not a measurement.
{"formula": "CrMnGaN", "space_group": "P-3m1", "property": "altermagnetism and spin splitting", "method": {"name": "r²SCAN", "program": "dft", "known_error": "Its classing of a given order agreed with a second analysis for all 137 antiferromagnets in our tests, so it is as sure as the calculated order and structure."}, "notes": ["The remaining notes are on the crystal's structure and ground state.", "r²SCAN can give a metal moments that are too large, or that the real one lacks, and can choose the wrong order."], "caution": "The crystal's structure or ground state is in some doubt; see the notes after the results.", "structure": {"cell": {"a": 2.898, "c": 12.883}, "sites": [["Cr", "2d", "1/3", "2/3", 0.0897], ["Mn", "2d", "1/3", "2/3", 0.4109], ["Ga", "2d", "1/3", "2/3", 0.7494], ["N", "1a", 0, 0, 0], ["N", "1b", 0, 0, 0.5]], "relaxed_in": "r²SCAN", "starting_structure": "a calculated one from the Open Quantum Materials Database"}, "values": {"is_altermagnet": false, "largest_spin_moment_within_a_sphere_μB": 2.92}, "ground_state": {"method": "r²SCAN", "program": "dft", "energy_above_hull_meV_per_atom": 121, "magnetic_order": "antiferromagnetic"}, "notes_on_the_results": {"notes": ["In the calculated order, spins are opposed in 2/3 of the Mn–Mn pairs at 2.84 Å and in 1/3 of the Cr–Cr pairs at 2.85 Å. The real crystal's pattern can be another.", "It isn't an altermagnet, since a translation takes one spin's atoms to the other's, which makes the two spins' bands the same at every k-point. None of the orders that were searched is one.", "The remaining notes are on the crystal's structure and ground state.", "In its magnetic order, a distortion strains the crystal by up to 2.6% and shifts atoms by up to 0.04 Å, which is averaged out in the structure that is given."]}}